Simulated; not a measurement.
{"formula": "Tb3OsO7", "space_group": "Cmcm", "property": "band gap", "method": {"name": "HSE06, without phonons or spin–orbit coupling", "program": "our DFT code", "known_error": "In our one test on a magnet of a 4d or 5d metal HSE06's gap was about 2 eV wider than the measured one, and in 44 magnetic insulators of 3d metals it missed by 0.7 eV on average."}, "notes": ["Whether the gap is direct is judged in the zone of the magnetic cell, which is twice as large as the crystal's primitive cell and folds its bands.", "Real 4f levels can lie within the gap, and absorb light below it.", "Excitations within a partly filled d shell can absorb light far below this gap.", "Spin–orbit coupling, which is left out, may change this gap.", "The remaining notes are on the crystal's structure and ground state.", "Tb is calculated as trivalent, with its 4f electrons held in the core, so their moment and levels are left out. Its PAW file is pslibrary's, regenerated with an added f projector that was set by agreement with VASP.", "The ground state's values with spin–orbit coupling are our DFT code's without it, plus the changes that VASP finds in r²SCAN, since our DFT code can't add it with our PAW files that hold 4f electrons in the core.", "The magnetic orders were compared without spin–orbit coupling, which is strong on Os, and can change which is lowest.", "r²SCAN can choose the wrong magnetic order, or give one to a crystal that really has none."], "caution": "The crystal's structure or ground state is in some doubt; see the notes after the results.", "structure": {"cell": {"a": 10.518, "b": 7.318, "c": 7.378}, "sites": [["Tb", "4a", 0, 0, 0], ["Tb", "8g", 0.2268, 0.2943, 0.25], ["Os", "4b", 0, 0.5, 0], ["O", "4c", 0, 0.4207, 0.25], ["O", "8g", 0.1329, 0.023, 0.25], ["O", "16h", 0.1274, 0.308, 0.5358]], "relaxed_in": "r²SCAN", "starting_structure": "a calculated one from the Materials Project"}, "values": {"band_gap_eV": 2.51, "gap_type": "indirect", "least_direct_gap_eV": 2.56, "band_gap_with_spin_orbit_eV": null}, "ground_state": {"method": "r²SCAN", "program": "our DFT code", "energy_above_hull_meV_per_atom": 0, "band_gap_eV": 1.28, "band_gap_with_spin_orbit_eV": 0.98, "magnetic_order_without_4f_moments": "antiferromagnetic"}, "notes_on_the_results": {"notes": ["HSE06 with spin–orbit coupling isn't set up here for magnets. The change that the coupling makes in VASP's r²SCAN would leave a gap of 2.20 eV, but what it does to this partly filled shell there needn't hold in HSE06.", "The remaining notes are on the crystal's structure and ground state.", "Tb's filled 4f level can really lie above the anions' bands, and narrow the gap greatly. Tb₂O₃'s measured optical gap is 3.8 eV (quoted by Gillen et al., arXiv:1208.0503), while in our test HSE06 gave 5.1 with Tb's 4f shell frozen.", "The ground state's band edges weren't searched for again with spin–orbit coupling, so its gap with that may be too wide."]}, "run_times": {"this_property": ["Our DFT code, HSE06 single point with band energies (44 atoms, 18 k-points, bands at 7 k-points, spin-polarised): 18 min on 32 vCPUs (AMD EPYC)."]}}